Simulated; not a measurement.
{"formula": "Ca2MgNi2", "space_group": "Immm", "property": "surface energy and work function", "of": {"face": "(0 0 1)", "termination": "Ca, with MgNi2 at 1.79 Å beneath it as cut"}, "method": {"name": "r²SCAN on a slab", "program": "dft", "known_error": "In our r²SCAN tests, work functions were 0.2 eV too low on average and up to 0.7 (37 faces of 16 crystals), and five elements' mean surface energies within 21% of measurement; compounds' are untested."}, "notes": ["The slab has no spin, so any moment that Ni would take up at the face is left out.", "The surface stress is rough: in our test on one face of a metal, it went from 0.8 to 1.9 N/m with the mesh and the thickness.", "The cut breaks 17.0 Ca–Ca (3.61 Å), 17.0 Ca–Mg (3.37 Å) and 17.0 Ca–Ni (3.12 Å) bonds per nm², for the two new faces together.", "The slab is bare and stoichiometric. A learned potential (PET-OMat) chose its cut and starting positions, from which r²SCAN relaxed it. A reconstruction may have been missed, and no other thickness was tried."], "values": {"surface_energy_J_per_m2": 0.76, "work_function_eV": 2.41, "tensile_surface_stress_averaged_over_directions_N_per_m": 1.2, "outer_atoms_move_out_from_slab_middle_A": {"Ca": -0.12}}, "structure": {"cell": {"a": 4.168, "b": 5.65, "c": 8.873}, "sites": [["Ca", "4i", 0, 0, 0.2982], ["Mg", "2b", 0, 0.5, 0.5], ["Ni", "4g", 0, 0.2927, 0]], "relaxed_in": "r²SCAN", "starting_structure": "a calculated one from the Open Quantum Materials Database", "slab": {"atoms": 20, "thickness_A": 17.7, "surface_cell": {"a": 4.17, "b": 5.65, "gamma": 90.0}}}, "ground_state": {"method": "r²SCAN", "program": "dft", "energy_above_hull_meV_per_atom": 39, "magnetic_order": "none"}, "run_times": {"this_property": ["The learned potential PET-OMat, first guess at the structure, which DFT may not use (5 atoms): 10 s on 4 vCPUs (AMD EPYC).", "The learned potential PET-OMat, screening and relaxations of candidate slabs, 3 runs (at most 112 atoms): from 55 s (1 face) to 2.9 min (13 faces) on 16 vCPUs (Intel Xeon), summing to 4.9 min.", "r²SCAN relaxation in a fixed cell, 5 runs (cell with vacuum): from 16 s (20 atoms, 63 k-points, 3 steps) to 2.4 min (40 atoms, 28 k-points, 5 steps) on 16 vCPUs, summing to 4.7 min.", "r²SCAN single point, 8 runs: from 26 s (15 atoms, 169 k-points, cell with vacuum) to 1.8 min (40 atoms, 60 k-points, cell with vacuum) on 16 vCPUs, summing to 7.0 min.", "r²SCAN single point, 2 runs (5 atoms): 22 s (1,800 k-points) and 44 s (1,950 k-points) on 4 vCPUs (AMD EPYC).", "Together these used 4.5 vCPU-hours.", "These runs were for 5 cuts of its faces together."]}}